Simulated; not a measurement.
{"material": "amorphous Ge₄₁Te₃₃S₂₆", "family": "selector and phase-change alloys", "design": {"base": "Ge", "second": "Te", "second_percent": 33, "third": "S", "third_percent": 26, "fourth": null, "fourth_percent": 0}, "nominal_atomic_percent": {"Ge": 41.0, "S": 26.0, "Te": 33.0}, "method": "One cell of this glass, which learned potentials quenched from the melt and DFT then relaxed. One cell's values scatter about the glass's. The melts were cooled under a load, which was chosen to bring six trial glasses near their measured densities. So fast a quench leaves more disorder than a real glass has, and the composition may really crystallise or unmix. VASP then calculated the cells in r²SCAN+rVV10 at one k-point, without spin. A cell counts as relaxed if no force is over 0.15 eV/Å. A learned potential proposes how the ions follow a strain or a field, and directions in which it slides are pinned. That can leave one cell's modulus a fifth too high. The moduli are Voigt's averages, an upper bound. Neighbours are counted within 0.4 Å of the sum of their covalent radii but not across four-membered rings, and their means are over the atoms. The mean bond length averages each kind of bond's median. The formation energy is from the elements' crystals and molecules, whose runs had their own cutoff and k-meshes, with no correction. The electrons' responses are plain r²SCAN's. The spectrum is of independent electrons on a finer mesh, with the empty bands raised by HSE06's shift. Tauc's line is fitted where α is 100,000 to 400,000 per cm. The index is at 1550 nm, from that spectrum alone. The index leaves out the defects' absorption, below the Tauc gap or under 0.25 eV in r²SCAN. A nearly gapless cell's index can be a fifth from the others'.", "check_against_measurements": {"summary": "Against measurements on chalcogenide films and glasses, this method's mean error, and its root-mean-square error in a change, were: density 3% low and 4% (32 cases, and 1 with no value); Young's modulus 14% low and 20% (32 cases); index 7% high and 11% (18 cases); dielectric constant κ 4% high and 24% (8 cases, and 2 with no value); Tauc gap 22% low and 29% (27 cases). Over amorphous materials of all sorts, they were 1% high and 2% for 50 bond lengths, and 1% high and 13% for 53 coordination numbers. Between like materials the Tauc gap did no better than predicting no change. There were too few cases to judge dielectric constant κ. No formation energy or thermal conductivity was compared.", "properties": {"density": {"bar": "met", "least_change_taken_as_resolved": "10%"}, "Young's modulus": {"bar": "missed, with an error in a change of 20%, against a bar of 13% and 44% for predicting no change", "least_change_taken_as_resolved": "22%"}, "refractive index": {"bar": "missed, with an error in a change of 11%, against a bar of 3.5% and 22% for predicting no change", "least_change_taken_as_resolved": "13%"}, "mean bond length": {"bar": "missed, with an error in a change of 2.7% among films, against a bar of 2% and 22% for predicting no change", "least_change_taken_as_resolved": "4%"}, "mean coordination number": {"bar": "missed, with an error in a change of 13% (15% among films), against a bar of 10% and 69% for predicting no change", "least_change_taken_as_resolved": "17%"}}, "failed": {"Tauc gap, between like materials": "an error in a change of 29%, against a bar of 9% and 24% for predicting no change"}}, "atoms_in_the_cell": {"Ge": 41, "S": 26, "Te": 33}, "density_g_per_cm3": 4.468, "youngs_modulus_gpa": 22.128, "mean_coordination": 2.8, "mean_bond_length_angstrom": 2.488, "formation_energy_ev_per_atom": -0.067, "bulk_modulus_gpa": 17.143, "shear_modulus_gpa": 8.611, "failures": [], "structure_from_the_learned_potential": {"cubic_cell_side_angstrom": 14.411, "positions_angstrom": {"Ge": [[4.404, 12.144, 11.291], [5.395, 2.119, 4.239], [12.189, 14.241, 2.563], [9.07, 11.749, 11.42], [12.781, 12.313, 13.645], [13.28, 3.206, 3.335], [11.213, 6.532, 9.799], [3.304, 1.68, 1.158], [10.003, 2.886, 1.837], [3.695, 5.028, 11.368], [6.472, 7.139, 11.646], [9.132, 0.386, 8.093], [6.223, 7.104, 4.262], [4.774, 7.649, 0.625], [0.373, 11.777, 3.435], [10.768, 3.969, 11.836], [1.229, 3.57, 12.555], [1.919, 9.417, 12.833], [3.23, 12.506, 0.373], [4.773, 5.733, 9.163], [6.253, 0.282, 10.61], [14.381, 2.477, 8.867], [2.671, 7.905, 4.495], [3.598, 8.895, 9.855], [12.926, 8.298, 5.166], [10.714, 7.388, 4.737], [10.666, 8.734, 8.629], [9.08, 13.399, 0.543], [1.336, 3.114, 0.635], [3.998, 10.781, 3.432], [9.507, 6.885, 13.633], [6.311, 2.361, 7.943], [3.787, 5.582, 1.832], [8.653, 13.509, 4.182], [5.594, 12.613, 2.542], [13.077, 10.275, 10.652], [6.65, 12.079, 12.585], [12.757, 5.153, 7.166], [10.223, 6.326, 2.59], [2.506, 1.635, 7.02], [10.555, 13.878, 11.407]], "S": [[10.189, 12.762, 2.657], [6.471, 7.825, 2.128], [6.809, 6.624, 9.535], [4.001, 5.945, 4.1], [8.197, 8.294, 12.45], [1.507, 9.149, 10.548], [3.659, 0.264, 13.947], [3.479, 7.339, 8.271], [1.56, 5.06, 1.707], [13.911, 2.11, 1.309], [4.726, 8.571, 11.793], [2.508, 11.833, 12.561], [7.107, 14.325, 12.646], [10.686, 10.059, 10.503], [2.218, 11.504, 4.691], [11.332, 1.797, 3.625], [3.146, 2.863, 11.617], [10.336, 1.126, 9.843], [4.089, 14.278, 10.66], [12.727, 2.916, 7.382], [6.498, 2.451, 10.17], [9.863, 4.799, 9.815], [9.872, 7.999, 1.125], [6.968, 12.062, 4.379], [13.307, 6.075, 9.129], [8.332, 2.198, 7.037]], "Te": [[9.068, 9.382, 4.937], [1.994, 2.474, 4.624], [11.856, 6.542, 12.386], [7.37, 13.068, 8.866], [2.754, 9.027, 1.918], [12.061, 4.886, 1.485], [10.27, 5.606, 6.537], [13.567, 2.488, 11.36], [13.633, 9.723, 13.312], [4.357, 11.126, 8.883], [3.428, 0.336, 3.453], [1.989, 3.937, 8.126], [10.193, 11.169, 13.816], [5.769, 5.028, 12.929], [5.332, 4.505, 6.928], [8.754, 4.468, 13.778], [13.066, 13.0, 10.963], [5.29, 3.337, 1.587], [0.674, 12.997, 1.149], [7.582, 1.066, 2.897], [0.823, 0.103, 8.251], [13.431, 13.432, 4.84], [4.866, 9.309, 5.448], [10.3, 13.407, 6.25], [12.661, 9.813, 7.292], [8.306, 9.058, 7.535], [0.062, 6.218, 5.49], [10.924, 0.724, 13.705], [4.838, 0.418, 6.979], [8.433, 4.596, 3.295], [13.457, 9.54, 2.956], [6.535, 10.992, 0.561], [1.386, 6.089, 11.906]]}}, "structure_relaxed_by_dft": {"cubic_cell_side_angstrom": 14.392, "positions_angstrom": {"Ge": [[4.481, 11.967, 11.243], [5.325, 2.063, 4.318], [12.258, 14.106, 2.531], [9.145, 12.008, 11.518], [12.954, 12.609, 13.447], [13.505, 3.178, 3.351], [11.011, 6.697, 9.734], [3.372, 1.596, 1.136], [10.482, 2.888, 1.877], [3.751, 4.932, 11.343], [6.361, 7.197, 11.598], [9.11, 0.42, 8.112], [6.239, 6.89, 4.129], [4.787, 7.56, 0.511], [0.498, 11.642, 3.455], [10.679, 4.093, 11.701], [1.319, 3.394, 12.541], [1.802, 9.397, 12.815], [3.354, 12.492, 0.332], [4.695, 5.756, 9.119], [6.234, 0.24, 10.623], [14.319, 2.431, 8.909], [2.706, 7.884, 4.449], [3.401, 8.8, 9.839], [12.979, 8.362, 5.209], [10.794, 7.424, 4.686], [10.508, 8.911, 8.576], [8.913, 13.485, 0.781], [1.405, 3.0, 0.627], [4.111, 10.69, 3.42], [9.393, 6.973, 13.59], [6.251, 2.35, 7.899], [3.773, 5.512, 1.722], [8.672, 13.533, 4.367], [5.676, 12.551, 2.515], [12.751, 10.238, 10.659], [6.734, 12.022, 12.551], [12.699, 5.177, 7.19], [10.302, 6.328, 2.537], [2.433, 1.55, 6.96], [10.563, 14.154, 11.496]], "S": [[10.149, 12.81, 2.776], [6.545, 7.531, 1.96], [6.628, 6.901, 9.422], [3.982, 5.887, 3.994], [7.971, 8.414, 12.537], [1.332, 9.233, 10.517], [3.556, 0.255, 13.806], [3.191, 7.219, 8.279], [1.545, 4.963, 1.69], [13.92, 2.042, 1.291], [4.448, 8.409, 11.824], [2.583, 11.774, 12.53], [7.04, 14.299, 12.691], [10.357, 10.063, 10.635], [2.311, 11.28, 4.747], [11.527, 1.759, 3.651], [3.241, 2.756, 11.571], [10.19, 1.316, 9.839], [4.095, 14.092, 10.587], [12.656, 2.927, 7.439], [6.427, 2.415, 10.13], [9.574, 5.03, 9.819], [9.933, 8.041, 1.105], [6.993, 12.055, 4.451], [13.117, 6.101, 9.194], [8.258, 2.15, 6.955]], "Te": [[9.126, 9.427, 4.717], [1.864, 2.243, 4.529], [11.711, 6.733, 12.304], [7.389, 13.027, 8.892], [2.837, 8.987, 1.862], [12.231, 4.911, 1.473], [10.224, 5.732, 6.554], [13.574, 2.383, 11.438], [13.518, 9.933, 13.356], [4.462, 10.9, 8.848], [3.51, 0.183, 3.394], [1.989, 3.841, 8.117], [10.35, 11.477, 13.905], [5.868, 4.99, 12.819], [5.287, 4.517, 6.889], [8.872, 4.469, 13.794], [12.814, 12.961, 10.605], [5.309, 3.282, 1.55], [0.816, 12.927, 1.226], [7.654, 1.185, 3.16], [0.776, 0.041, 8.267], [13.483, 13.304, 4.818], [5.035, 9.135, 5.367], [10.402, 13.436, 6.35], [12.684, 9.851, 7.417], [8.237, 9.195, 7.302], [0.13, 6.274, 5.623], [10.442, 1.233, 14.109], [4.829, 0.388, 6.872], [8.684, 4.346, 3.222], [13.455, 9.492, 2.902], [6.694, 10.884, 0.555], [1.445, 5.935, 12.001]]}}, "run_times": ["melt and quench on a learned NEP in LAMMPS, and an anneal on PET-MAD-S 1.6, 6 runs (100 atoms): 751 to 1,426 s each on 4 vCPUs (AMD EPYC, Intel Xeon).", "r²SCAN+rVV10 relaxation in VASP, 6 runs (100 atoms): 514 to 2,196 s each on 16 vCPUs (AMD EPYC, Intel Xeon).", "r²SCAN response to a field in VASP, 4 runs (100 atoms): 2,437 to 5,167 s each on 16 vCPUs (AMD EPYC).", "r²SCAN+rVV10 force constants in VASP, with no result: 458 s on 16 vCPUs (AMD EPYC).", "r²SCAN+rVV10 elastic constants in VASP, 6 runs (100 atoms): 702 to 1,389 s each on 16 vCPUs (AMD EPYC, Intel Xeon).", "HSE06 levels in VASP, 4 runs (100 atoms): 188 to 269 s each on 16 vCPUs (AMD EPYC).", "r²SCAN optical spectrum in VASP, 4 runs (100 atoms): 478 to 780 s each on 16 vCPUs (AMD EPYC, Intel Xeon).", "r²SCAN+rVV10 force constants in VASP, 3 runs (100 atoms): 603 to 809 s each on 16 vCPUs (AMD EPYC)."]}